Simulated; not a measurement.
{"formula": "AuSe", "space_group": "C2/m", "property": "surface energy and work function", "of": {"face": "(1 0 0)", "termination": "Se, with 2 Au at 1.28 Å beneath it as cut"}, "method": {"name": "r²SCAN+rVV10 on a slab", "program": "dft", "known_error": "In our r²SCAN tests, work functions were 0.2 eV too low on average and up to 0.7 (37 faces of 16 crystals), and five elements' mean surface energies within 21% of measurement; compounds' are untested."}, "notes": ["The surface stress is rough: in our test on one face of a metal, it went from 0.8 to 1.9 N/m with the mesh and the thickness.", "Layers, chains or molecules can stay where the learned potential left them, with forces under the limit, so the outer atoms' moves are unsure.", "The cut breaks only long contacts, 17.1 Au–Se (3.42 Å) per nm², for the two new faces together.", "The slab is bare and stoichiometric. A learned potential (PET-OMat) chose its cut and starting positions, from which r²SCAN+rVV10 relaxed it. A reconstruction may have been missed, and no other thickness was tried.", "The values leave out spin–orbit coupling."], "caution": "Some of these results are doubtful; see the notes after them.", "structure": {"cell": {"a": 8.332, "b": 3.685, "c": 6.345, "beta": 105.82}, "sites": [["Au", "2a", 0, 0, 0], ["Au", "2d", 0, 0.5, 0.5], ["Se", "4i", 0.1594, 0, 0.7312]], "relaxed_in": "r²SCAN+rVV10", "starting_structure": "a measured one from the Crystallography Open Database", "slab": {"atoms": 16, "thickness_A": 16.0, "surface_cell": {"a": 3.69, "b": 6.35, "gamma": 90.0}}}, "values": {"surface_energy_J_per_m2": 0.25, "work_function_eV": null, "tensile_surface_stress_averaged_over_directions_N_per_m": 0.5, "outer_atoms_move_out_from_slab_middle_A": {"Se": 0.05}}, "ground_state": {"method": "r²SCAN+rVV10", "program": "dft", "energy_above_hull_meV_per_atom": 0, "magnetic_order": "none"}, "notes_on_the_results": {"notes": ["The crystal has next to no gap, but the slab has one of 0.43 eV, and its Fermi level is taken at the middle of that. So its levels are unreliable, and aren't given as values.", "The remaining notes are on the crystal's structure and ground state.", "The ground state's bands, in r²SCAN+rVV10, touch or overlap only slightly, and that functional can close a real gap."]}, "run_times": {"this_property": ["The learned potential PET-OMat, first guess at the structure, which DFT may not use (4 atoms): 8 s on 4 vCPUs (Intel Xeon).", "The learned potential PET-OMat, screening and relaxations of candidate slabs, 2 runs (at most 112 atoms): 40 s (1 face) and 2.4 min (14 faces) on 16 vCPUs (Intel Xeon).", "r²SCAN+rVV10 relaxation in a fixed cell, 2 runs (cell with vacuum): 21 s (16 atoms, 60 k-points, 4 steps) and 83 s (24 atoms, 40 k-points, 8 steps) on 16 vCPUs (AMD EPYC).", "r²SCAN+rVV10 single point, 4 runs: from 21 s (16 atoms, 135 k-points, cell with vacuum) to 70 s (24 atoms, 96 k-points, cell with vacuum) on 16 vCPUs (AMD EPYC), summing to 2.6 min.", "r²SCAN+rVV10 single point with band energies, 2 runs (cell with vacuum): 29 s (16 atoms, 135 k-points, bands at 26 k-points) and 71 s (24 atoms, 96 k-points, bands at 29 k-points) on 16 vCPUs (AMD EPYC).", "Together these used 2.4 vCPU-hours.", "These runs were for 2 cuts of its faces together."]}}